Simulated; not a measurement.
{"title": "A matched pair for the selective deposition of HfO₂: Hf(NMe₂)₄, with Si(nPr)(OMe)₃ as the inhibitor, on Pt(111) and on HfO₂", "precursor": "Hf(NMe₂)₄ [tetrakis(dimethylamido)hafnium]", "inhibitor": "Si(nPr)(OMe)₃ [trimethoxy(propyl)silane]", "co-reactant": "H₂O [water]", "series": ["Selective deposition: Hf(NMe₂)₄ [tetrakis(dimethylamido)hafnium], after Si(nPr)(OMe)₃ [trimethoxy(propyl)silane], on two surfaces. The first is each member in turn, and the second is amorphous HfO₂ with 6.7 OH per nm²", "Selective deposition: Hf(NMe₂)₄ [tetrakis(dimethylamido)hafnium], after each inhibitor, on two surfaces. The first is bare Pt(111), and the second is amorphous HfO₂ with 6.7 OH per nm²"], "method": "Plane-wave PAW DFT, on periodic slabs. Learned potentials quenched any glass and proposed the poses and paths, and r²SCAN+rVV10 refined the lowest, so it gives the structures, bond lengths and charges. The other functionals' energies are single points on those structures, with hybrids only where the slab has a gap. A lower pose or path may exist, and only a few sorts of first reaction were searched. On a layer those were up to three sorts at what is left of the surface, and one attack on the inhibitor.", "known_errors": "Such calculations failed our test of whether they predict a measured selectivity. A kinetic rule, which we fixed beforehand, turned their energies into a call of growth on one surface, on the other, or with no selectivity. It was right for 22 of 50 published cases (44%), where always saying “no selectivity” is right for 25. Of the 25 selective cases it got 6 and had 3 backwards, and it called 9 of the other 25 selective. Where all the functionals agreed it was right for 19 of 38. On 24 further cases it got 11, as does that same guess. This tests the slabs, the energies and that rule together, and says nothing of any one energy's accuracy. The simpler comparisons of rates that are given here weren't tested themselves, and neither they nor the methods' agreement should be read as a forecast of whether or where a film grows. Each surface is one small, ideal patch, which is taken to stay as it is. A rate is that of the most reactive site that was found, however scarce, so a face with few such sites can seem as reactive as one with many. Steps, grain boundaries, dirt, later reactions, the precursor's decomposition in the gas and the growth of nuclei are left out, so a ratio of first steps' rates isn't a film's selectivity. This method's transition states missed our check against measurements: r²SCAN+rVV10 put 18 of 19, mostly of small molecules on silicon and metals, lower against the gas than experiments do, and was off by 0.38 eV on average (76% of their mean size, or 3.7 decades in a rate at 250 °C), and rev-vdW-DF2 by 0.30 eV (59%). A second check judged r²SCAN+rVV10's mean errors by pass marks that we fixed beforehand. Its measurements are mostly of small molecules, and its desorptions mostly of weakly bound ones, near 200 K. The 55 free-energy barriers to desorption from metals were 22% off, mostly too high, which passes, but is no better than guessing one value for all (rev-vdW-DF2 was 30% off, mostly too low, and misses). Without Au and Ag r²SCAN+rVV10's error is 32%, which would miss. The 31 on bare oxides and graphite were 18% off, which passes (rev-vdW-DF2 was 29% off, and misses). The 20 prefactors of desorption were 1.5 decades off, mostly too high, which only just passes, but is no better than guessing one value for all. The 16 free-energy barriers to a first reaction on metals were 26% off, mostly too low, which misses (rev-vdW-DF2 was 26% off, mostly too low, and misses). The 14 free-energy barriers to a layer's decomposition on metals were 51% off, mostly too high, which misses, and is no better than guessing one value for all (rev-vdW-DF2 was 50% off, and misses). The worst was four times too high, in a perfect layer that left its fragments no free site, and 3 more layers gave no value. The 10 chances that a precursor reacts at a collision were 4.2 decades off, too high in 8, which misses, and is no better than guessing one value for all (rev-vdW-DF2 was 4.0 decades off, too high in 8, and misses). About half of those references are our estimates from the dose that saturates a face, whereas the calculation is for its best site. The 12 chances that H₂ or CH₄ reacts at a collision with a metal were 1.6 decades off, too high in 12, which passes (rev-vdW-DF2 was 1.0 decades off, too high in 10, and passes). The 43 full layers' densities were 27% off, which misses. On metals the outcome was right for 42 of 43 molecules that react on heating, and 18 of 27 that leave whole, which misses. Another 5 of its slowest cases hadn't ended. No rate was checked for a precursor of Mo, Ru or Hf, on a native oxide, or for any precursor on a layer.", "definitions": "Energies are electronic ones, in eV, with no zero-point term. A binding energy, a top and a reaction energy count from the surface and the molecule apart, and are negative where they lie lower. A reaction's top is its highest saddle, or what stands in for one, and its products may lie higher still. Its barrier is that top above the whole molecule's bound state, as it's given. No barrier was searched between that state and the gas or a path's start, so the desorption barrier is taken as the binding's size. A reaction's values are those of the site where its path was followed, and its product may lie lower at another. A table of the fastest reaction's rates takes each method's own fastest at each temperature. But on a layer each reaction's way in from the gas was followed too, and gives the top where it's the harder step. A layer's loss counts from the intact layer, with any co-reactant apart. It's that of one of the better-held molecules, so a weaker one may go sooner, and the last ones later. A method that has no value for it is given r²SCAN+rVV10's in the fates. Those and the uptakes are a freshly dosed layer's, before any co-reactant. A star marks what is bound to the surface, and ·H a molecule or ligand that has taken up a hydrogen.", "rates": {"about": "Rates are by transition-state theory, from each named method's energies on r²SCAN+rVV10's structures, with a value for each temperature. The spread is the range of the methods' logarithms. rev-vdW-DF2 and optB88-vdW are close kin, so their agreement shows little. Gases are ideal, with their translation, rigid rotation, symmetry number and spin. Calculated vibrations are r²SCAN+rVV10's harmonic ones, of the whole molecule and of the surface's light atoms that it engages. A small imaginary one counts as real, and any under 50 cm⁻¹ is raised to that. Estimated vibrations come from a rule of ours, which turns a gas's rigid motions into soft vibrations and is fitted to calculated ones, so their prefactors are only typical ones. On 919 calculated states, most of them outside that fit, it misses the free energy's thermal part by 12% on average (about 13-fold in a rate at 280 °C), and by far more with bulky ligands, so it's shifted to match a like calculated state where there is one. For a bulky precursor that is bonded or reacting on an insulator's layer, that shift instead comes from fits of ours to how tightly its structure is held, made on about 4,000 calculated states. With each face left out in turn, they miss those states' thermal part by 5% on average (about threefold in a rate at 250 °C). They're less sure in the most crowded states, and at a top that is no saddle. On a conductor's layer the same fits are used, and are less sure, since they were made on insulators. They're corrected there by half of their mean miss on the clean face, for that precursor or else for others. Every site is taken to cover 0.2 nm², to match the calculated one, to ignore its neighbours and to trap each molecule that strikes it while it's empty. Desorption follows from that by detailed balance. “At once” marks a constant over kT/h, about 10¹³ s⁻¹, where this theory fails and no spread is given. A reaction's rate is how fast an unreacted site is converted for good, if that were its only reaction. A product can fall back until its by-product leaves, or until a further step uses it up, which is assumed to take a second. Only the time that a site spends unreacted is counted, so a rate can exceed that step's. A layer's group that leaves as a molecule counts as lost only once it's in the gas. An H atom that splits off an arriving molecule on a metal is assumed not to return. The rate includes the wait for a molecule, so it can't exceed the collisions, and methods that all reach that limit may still differ on the barrier. Tunnelling, other conformers and a weakly bound molecule's free gliding are left out, so the spread isn't the whole error. These are single steps on an ideal face, and not rates of growth.", "celsius": [150, 250, 350], "pressures_Pa": {"precursor": 10, "inhibitor": 100, "co-reactant": 100}}, "surfaces": {"Pt(111)": {"is": "bare Pt(111)", "work_function_eV": {"r²SCAN+rVV10": 5.82}}, "HfO₂": {"is": "amorphous HfO₂ with 6.7 OH per nm²", "note": "This is one patch of 1.2 nm² of one glass, whose sites differ from each other and from other patches'.", "slab's_band_edges_from_the_vacuum_eV": {"r²SCAN+rVV10": {"highest_filled": -5.69, "lowest_empty": -1.4}, "HSE06-D3(BJ)": {"highest_filled": -6.39, "lowest_empty": -1.07}}}}, "precursor_on_the_clean_surfaces": {"Pt(111)": {"cell": "1.07 nm², 64 atoms before the gas, 3×3 k-points and 570 eV", "doubts": ["Some of these results are doubtful; see the notes after them."], "whole_molecule": {"held_by": "4 bonds between its Hf and the face's Pt and 2 bonds between its N and the face's Pt", "shortest_distances_Å": {"its Hf to the face's Pt": 2.8, "its N to the face's Pt": 2.09}, "its_most_stretched_bond": "Hf–N, by 15%", "bader_charge_of_the_bound_molecule_e": 0.65, "binding_energy_eV": {"r²SCAN+rVV10": -4.27, "rev-vdW-DF2": -3.48, "optB88-vdW": -3.66, "spread": "0.79 eV (19%)"}, "vibrations": "calculated", "desorption": {"log10_rate_constant_per_second": {"r²SCAN+rVV10": [-26.0, -16.5, -10.0], "rev-vdW-DF2": [-16.6, -8.9, -3.7], "optB88-vdW": [-18.7, -10.6, -5.1], "spread": [9.4, 7.6, 6.3]}}}, "fastest_reaction_by_r²SCAN+rVV10_at_250_C": {"equation": "Hf(NMe₂)₄ → C₈H₂₃HfN₄* + H*, by C–H scission", "doubts": ["Some of these results are doubtful; see the notes after them."], "sort": "scission of one of its C–H bonds", "lengths_at_its_top_Å": {"C–H, parting": 1.72}, "bader_charge_of_the_gas's_atoms_at_its_end_e": 0.57, "reaction_energy_eV": {"r²SCAN+rVV10": -4.41, "rev-vdW-DF2": -3.47, "optB88-vdW": -3.49, "spread": "0.94 eV (21%)"}, "vibrations": "calculated", "notes_on_the_results": {"doubts": ["By r²SCAN+rVV10 at 250 °C its H could return within a second, so its rate holds only if that H is carried off.", "Its reaction energy is that of a lower form of the product, to which no way was calculated."]}}, "other_reactions": [{"equation": "Hf(NMe₂)₄ → Hf(NMe₂)₃* + NMe₂*", "doubts": ["Some of these results are doubtful; see the notes after them."], "r²SCAN+rVV10": {"reaction_energy_eV": -3.76}, "notes_on_the_results": {"doubts": ["At 250 °C its product mostly falls back.", "One of its bonds parts where no saddle was located, so its saddle is that of another stage.", "On its path the molecule comes near its periodic image, so the values include that contact.", "Its reaction energy is that of a lower form of the product, to which no way was calculated."]}}], "notes_on_the_results": {"doubts": ["The program warned of the electronic state or energy of the bound molecule (unconfirmed nonmagnetic state)."]}}, "HfO₂": {"cell": "1.19 nm², 105 atoms before the gas, 1×1 k-points and 540 eV", "doubts": ["Some of these results are doubtful; see the notes after them."], "whole_molecule": {"held_by": "1 bond between its Hf and the face's O, 1 bond between its N and the face's Hf and 1 hydrogen bond between its N and the face's H", "shortest_distances_Å": {"its Hf to the face's O": 2.13, "its N to the face's Hf": 2.33, "its N to the face's H": 1.88}, "its_most_stretched_bond": "Hf–N, by 11%", "bader_charge_of_the_bound_molecule_e": 0.07, "binding_energy_eV": {"r²SCAN+rVV10": -2.19, "rev-vdW-DF2": -1.83, "optB88-vdW": -2.14, "HSE06-D3(BJ)": -2.18, "ωB97M-V": -2.24, "spread": "0.41 eV (19%)"}, "vibrations": "calculated", "desorption": {"log10_rate_constant_per_second": {"r²SCAN+rVV10": [-2.5, 2.2, 5.5], "rev-vdW-DF2": [1.7, 5.7, 8.3], "optB88-vdW": [-1.9, 2.7, 5.9], "HSE06-D3(BJ)": [-2.4, 2.3, 5.5], "ωB97M-V": [-3.2, 1.7, 5.0], "spread": [4.9, 4.0, 3.3]}}}, "fastest_reaction_by_r²SCAN+rVV10_at_250_C": {"equation": "O–H* + Hf(NMe₂)₄ → O–Hf(NMe₂)₃* + HNMe₂", "doubts": ["Some of these results are doubtful; see the notes after them."], "sort": "exchange of its NMe₂ with the face's O–H", "lengths_at_its_top_Å": {"O–H, parting": 1.1, "H–N, forming": 1.5, "Hf–O, forming": 2.56}, "desorption_barrier_of_the_by_product_eV": {"r²SCAN+rVV10": 1.08, "rev-vdW-DF2": 0.94, "optB88-vdW": 1.08, "HSE06-D3(BJ)": 0.92, "ωB97M-V": 1.17, "spread": "0.25 eV (23%)"}, "vibrations": "calculated and estimated", "notes_on_the_results": {"doubts": ["Another proposed path, which might be lower, came to nothing in DFT."]}}, "other_reactions": [{"equation": "Hf(NMe₂)₄ → HfC₈H₂₄N₄(H)*, with what it took from the face in brackets", "no_result": "DFT followed it, but its top, its product or its rate was unsound, so its values are left out. As calculated it wasn't clearly faster than those that are given, though it might be."}, {"equation": "Hf(NMe₂)₄ → Hf(NMe₂)₃* + NMe₂*", "no_result": "DFT followed it, but its top, its product or its rate was unsound, so its values are left out. As calculated it wasn't clearly faster than those that are given, though it might be."}], "notes_on_the_results": {"doubts": ["The face has rearranged under the bound molecule, in that 1 of its Hf–O bonds parted. The binding includes that, and no barrier to it was searched for."]}}}, "inhibitor_on_the_clean_surfaces": {"Pt(111)": {"cell": "1.07 nm², 64 atoms before the gas, 3×3 k-points and 570 eV", "doubts": ["Some of these results are doubtful; see the notes after them."], "whole_molecule": {"held_by": "no bond or hydrogen bond, going by distances", "shortest_distances_Å": {"its O to the face's Pt": 2.37}, "bader_charge_of_the_bound_molecule_e": 0.09, "binding_energy_eV": {"r²SCAN+rVV10": -1.49, "rev-vdW-DF2": -1.08, "optB88-vdW": -1.28, "spread": "0.41 eV (28%)"}, "vibrations": "calculated", "desorption": {"log10_rate_constant_per_second": {"r²SCAN+rVV10": [2.7, 6.0, 8.2], "rev-vdW-DF2": [7.6, 9.9, 11.5], "optB88-vdW": [5.3, 8.0, 9.9], "spread": [4.9, 3.9, 3.3]}}}, "fastest_reaction_by_r²SCAN+rVV10_at_250_C": {"equation": "Si(nPr)(OMe)₃ → C₆H₁₅O₃Si* + H*, by C–H scission", "doubts": ["Some of these results are doubtful; see the notes after them."], "sort": "scission of one of its C–H bonds", "lengths_at_its_top_Å": {"C–H, parting": 1.43}, "bader_charge_of_the_gas's_atoms_at_its_end_e": -0.03, "reaction_energy_eV": {"r²SCAN+rVV10": -1.65, "rev-vdW-DF2": -1.1, "optB88-vdW": -1.18, "spread": "0.55 eV (33%)"}, "vibrations": "calculated and estimated", "log10_prefactor_per_second_at_250_C": 12.7, "notes_on_the_results": {"doubts": ["By r²SCAN+rVV10 at 250 °C its H could return within a second, so its rate holds only if that H is carried off.", "Its reaction energy is that of a lower form of the product, to which no way was calculated."]}}, "other_reactions": [{"equation": "Si(nPr)(OMe)₃ → Si(nPr)(OMe)₂* + OMe*", "r²SCAN+rVV10": {"reaction_energy_eV": -0.86}, "notes_on_the_results": {"doubts": ["At 250 °C its product mostly falls back."]}}], "notes_on_the_results": {"doubts": ["The program warned of the electronic state or energy of the bound molecule (unconfirmed nonmagnetic state)."]}}, "HfO₂": {"cell": "1.19 nm², 105 atoms before the gas, 1×1 k-points and 540 eV", "whole_molecule": {"held_by": "1 bond between its O and the face's Hf and 1 hydrogen bond between its O and the face's H", "shortest_distances_Å": {"its O to the face's Hf": 2.37, "its O to the face's H": 1.99}, "bader_charge_of_the_bound_molecule_e": 0.01, "binding_energy_eV": {"r²SCAN+rVV10": -1.54, "rev-vdW-DF2": -1.2, "optB88-vdW": -1.58, "HSE06-D3(BJ)": -1.63, "ωB97M-V": -1.67, "spread": "0.47 eV (31%)"}, "vibrations": "calculated", "desorption": {"log10_prefactor_per_second_at_250_C": 20.7, "log10_rate_constant_per_second": {"r²SCAN+rVV10": [3.7, 7.0, 9.2], "rev-vdW-DF2": [7.8, 10.3, 12.0], "optB88-vdW": [3.3, 6.7, 8.9], "HSE06-D3(BJ)": [2.7, 6.2, 8.5], "ωB97M-V": [2.2, 5.7, 8.1], "spread": [5.6, 4.6, 3.9]}}}, "fastest_reaction_by_r²SCAN+rVV10_at_250_C": {"equation": "O–H* + Si(nPr)(OMe)₃ → O–Si(nPr)(OMe)₂* + MeOH", "sort": "exchange of its OMe with the face's O–H", "lengths_at_its_top_Å": {"O–H, parting": 1.24, "Si–O, parting": 1.88, "H–O, forming": 1.19, "Si–O, forming": 1.64}, "reaction_energy_with_the_by_product_in_the_gas_eV": {"r²SCAN+rVV10": -0.8, "rev-vdW-DF2": -0.69, "optB88-vdW": -0.84, "HSE06-D3(BJ)": -0.94, "ωB97M-V": -0.83, "spread": "0.25 eV (31%)"}, "the_same_with_the_product_settled_to_a_lower_form_which_the_rates_do_not_use_eV": {"r²SCAN+rVV10": -1.09, "rev-vdW-DF2": -0.87, "optB88-vdW": -1.13, "HSE06-D3(BJ)": -1.22, "ωB97M-V": -1.2, "spread": "0.35 eV (32%)"}, "desorption_barrier_of_the_by_product_eV": {"r²SCAN+rVV10": 1.14, "rev-vdW-DF2": 1.02, "optB88-vdW": 1.12, "HSE06-D3(BJ)": 1.05, "ωB97M-V": 1.12, "spread": "0.12 eV (11%)"}, "vibrations": "calculated", "log10_prefactor_per_second_at_250_C": 10.9}, "other_reactions": [{"equation": "Si(nPr)(OMe)₃ → Si(nPr)(OMe)₂* + OMe*, with further changes of bonds", "r²SCAN+rVV10": {"reaction_energy_eV": -1.93}, "notes_on_the_results": {"doubts": ["At 250 °C its product mostly falls back.", "Bonds other than its own changed too, and the energies include that.", "A path with a saddle 0.19 eV lower was passed over, for its poorer product or its other stages."]}}]}}, "inhibitor_layers": {"Pt(111)": {"form": "a layer of SiC₆H₁₅O₃ from Si(nPr)(OMe)₃, held by C–Pt bonds (Si(nPr)(OMe)₃ → SiC₆H₁₅O₃* + ½ H₂)", "molecules_in_the_cell": 3, "molecules_per_nm2": 1.8, "height_Å": 6.5, "bonds_to_the_face": {"C–Pt": {"for_each_molecule": 1.0, "mean_Å": 2.09}}, "share_of_the_face_hidden_from_above": 0.89, "widest_opening_from_above_Å": 1.7, "widest_opening_with_one_missing_Å": 5.9, "energy_of_adding_the_first_eV": {"r²SCAN+rVV10": -1.28, "rev-vdW-DF2": -0.84, "optB88-vdW": -0.96, "spread": "0.44 eV (34%)"}, "loss_by_heat": {"equation": "C₆H₁₅O₃Si* → C₆H₁₄O₃Si + H*", "doubts": ["Some of these results are doubtful; see the notes after them."], "note": "In r²SCAN+rVV10 its top is crossed far faster than this, and the rate is set by the escape of what leaves.", "reaction_energy_with_the_by_product_adsorbed_eV": {"r²SCAN+rVV10": 0.21, "rev-vdW-DF2": 0.25, "optB88-vdW": 0.33, "spread": "0.12 eV (57%)"}, "reaction_energy_with_the_by_product_in_the_gas_eV": {"r²SCAN+rVV10": 2.05, "rev-vdW-DF2": 1.7, "optB88-vdW": 1.99, "spread": "0.35 eV (17%)"}, "vibrations": "calculated", "log10_rate_per_molecule_per_second": {"r²SCAN+rVV10": [-1.6, 2.7, 5.6], "rev-vdW-DF2": [2.7, 6.2, 8.2], "optB88-vdW": [-0.7, 3.5, 6.3], "spread": [4.3, 3.5, 2.6]}, "notes_on_the_results": {"doubts": ["The layer is crowded, in that its weakest molecule gains 0.3 eV less than a lone one in r²SCAN+rVV10. Any one molecule's loss can relieve that, so a fast loss may only thin the layer."]}}, "loss_by_H₂O": {"equation": "C₆H₁₅O₃Si* + H₂O → Si(nPr)(OMe)₃ + OH*", "doubts": ["Some of these results are doubtful; see the notes after them."], "reaction_energy_with_the_by_product_in_the_gas_eV": {"r²SCAN+rVV10": 1.64, "rev-vdW-DF2": 1.39, "optB88-vdW": 1.62, "spread": "0.25 eV (15%)"}, "vibrations": "calculated", "log10_rate_per_molecule_per_second": {"r²SCAN+rVV10": [-10.1, -7.2, -5.7], "rev-vdW-DF2": [-10.6, -8.2, -6.5], "optB88-vdW": [-10.8, -8.3, -6.7], "spread": [0.7, 1.1, 1.0]}, "notes_on_the_results": {"doubts": ["The layer is crowded, in that its weakest molecule gains 0.3 eV less than a lone one in r²SCAN+rVV10. Any one molecule's loss can relieve that, so a fast loss may only thin the layer."]}}}, "HfO₂": {"form": "a layer of SiC₅H₁₃O₂ from Si(nPr)(OMe)₃, held by Si–O bonds, in place of some of the face's H (Si(nPr)(OMe)₃ + H* → SiC₅H₁₃O₂* + CH₄O)", "molecules_in_the_cell": 3, "molecules_per_nm2": 2.5, "height_Å": 4.5, "bonds_to_the_face": {"Si–O": {"for_each_molecule": 1.0, "mean_Å": 1.61}, "O–Hf": {"for_each_molecule": 0.7, "mean_Å": 2.52}}, "hydrogen_bonds": {"the face's O–H to its O": {"for_each_molecule": 0.7, "mean_Å": 1.82}}, "share_of_the_face_hidden_from_above": 0.96, "widest_opening_from_above_Å": 1.4, "widest_opening_with_one_missing_Å": 4.1, "face's_protons_left_in_the_cell": {"O–H": 5}, "energy_of_adding_the_first_eV": {"r²SCAN+rVV10": -1.0, "rev-vdW-DF2": -0.85, "optB88-vdW": -1.1, "HSE06-D3(BJ)": -1.19, "ωB97M-V": -1.07, "spread": "0.34 eV (34%)"}, "loss_by_heat": {"equation": "C₅H₁₃O₃Si* + H* → C₅H₁₄O₃Si", "doubts": ["Some of these results are doubtful; see the notes after them."], "note": "In r²SCAN+rVV10 its top is crossed far faster than this, and the rate is set by the escape of what leaves.", "reaction_energy_with_the_by_product_adsorbed_eV": {"r²SCAN+rVV10": 1.12, "rev-vdW-DF2": 0.99, "optB88-vdW": 1.06, "HSE06-D3(BJ)": 1.07, "ωB97M-V": 1.21, "spread": "0.22 eV (20%)"}, "reaction_energy_with_the_by_product_in_the_gas_eV": {"r²SCAN+rVV10": 2.25, "rev-vdW-DF2": 1.91, "optB88-vdW": 2.3, "HSE06-D3(BJ)": 2.2, "ωB97M-V": 2.36, "spread": "0.45 eV (20%)"}, "vibrations": "calculated", "log10_rate_per_molecule_per_second": {"r²SCAN+rVV10": [-3.9, 1.1, 4.4], "rev-vdW-DF2": [0.2, 4.3, 6.5], "optB88-vdW": [-4.5, 0.5, 3.9], "HSE06-D3(BJ)": [-3.2, 1.6, 4.8], "ωB97M-V": [-5.2, 0.0, 3.4], "spread": [5.4, 4.3, 3.1]}, "notes_on_the_results": {"doubts": ["A stretch of its way has no located saddle, and a higher one may lie there.", "The layer is crowded, in that its weakest molecule gains 0.5 eV less than a lone one in r²SCAN+rVV10. Any one molecule's loss can relieve that, so a fast loss may only thin the layer."]}}, "loss_by_H₂O": {"equation": "C₅H₁₃O₃Si* + H₂O → C₅H₁₄O₃Si + OH*", "doubts": ["Some of these results are doubtful; see the notes after them."], "reaction_energy_with_the_by_product_in_the_gas_eV": {"r²SCAN+rVV10": 0.92, "rev-vdW-DF2": 0.76, "optB88-vdW": 1.06, "HSE06-D3(BJ)": 0.99, "ωB97M-V": 1.02, "spread": "0.30 eV (33%)"}, "vibrations": "calculated", "log10_rate_per_molecule_per_second": {"r²SCAN+rVV10": [-0.5, -0.1, 0.2], "rev-vdW-DF2": [-1.5, -0.9, -0.6], "optB88-vdW": [-1.6, -0.5, -0.2], "HSE06-D3(BJ)": [-1.9, -1.3, -0.9], "ωB97M-V": [-1.8, -1.2, -0.7], "spread": [1.4, 1.2, 1.1]}, "notes_on_the_results": {"doubts": ["The layer is crowded, in that its weakest molecule gains 0.5 eV less than a lone one in r²SCAN+rVV10. Any one molecule's loss can relieve that, so a fast loss may only thin the layer."]}}}}, "precursor_on_a_full_layer": {"Pt(111)": {"note": "These take the layer as given, though r²SCAN+rVV10 doesn't show it to stay at 250 or 350 °C.", "cell": "1.67 nm², with 175 atoms in the slab and its layer, 2×2 k-points and a cutoff of 570 eV", "whole_molecule": {"held_by": "bonding of its H to the face's Pt and bonding of its Hf to an inhibitor's O", "shortest_distances_Å": {"its Hf to an inhibitor's O": 2.37, "its H to the face's Pt": 1.71}, "height_of_its_Hf_above_the_undisturbed_layer's_highest_heavy_atom_Å": 0.1, "bader_charge_of_the_bound_molecule_e": 0.5, "binding_energy_eV": {"r²SCAN+rVV10": -0.96, "rev-vdW-DF2": -0.6, "optB88-vdW": -1.01, "spread": "0.41 eV (43%)"}, "vibrations": "estimated", "desorption": {"log10_prefactor_per_second_at_250_C": 22.5, "log10_rate_constant_per_second": {"r²SCAN+rVV10": [10.2, 12.6, "at once"], "rev-vdW-DF2": ["at once", "at once", "at once"], "optB88-vdW": [9.6, 12.1, "at once"]}}}, "fastest_reaction_by_r²SCAN+rVV10_at_250_C": {"equation": "Hf(NMe₂)₄ → C₈H₂₃HfN₄* + H*, by C–H scission", "doubts": ["Some of these results are doubtful; see the notes after them."], "sort": "scission of one of its C–H bonds", "lengths_at_its_top_Å": {"C–H, parting": 1.33}, "vibrations": "estimated", "log10_prefactor_per_second_at_250_C": 12.4, "notes_on_the_results": {"doubts": ["By r²SCAN+rVV10 at 250 °C its H could return within a second, so its rate holds only if that H is carried off."]}}, "other_reactions": [{"equation": "Hf(NMe₂)₄ → Hf(NMe₂)₃* + NMe₂*", "doubts": ["Some of these results are doubtful; see the notes after them."], "notes_on_the_results": {"doubts": ["At 250 °C its product mostly falls back.", "Its saddle wasn't followed down to the reactants and the products."]}}, {"equation": "[C₆H₁₅O₃Si]* + Hf(NMe₂)₄ → NMe₂* + [C₆H₁₅O₃Si]Hf(NMe₂)₃*, where the inhibitor's group is in square brackets", "doubts": ["Some of these results are doubtful; see the notes after them."], "notes_on_the_results": {"doubts": ["At 250 °C its product mostly falls back.", "Its saddle wasn't followed down to the reactants and the products."]}}]}, "HfO₂": {"note": "These take the layer as given, though r²SCAN+rVV10 doesn't show it to stay at 250 or 350 °C.", "cell": "1.19 nm², with 165 atoms in the slab and its layer, 1×1 k-points and a cutoff of 540 eV", "not_searched": ["The clean face's reaction Hf(NMe₂)₄ → Hf(NMe₂)₃* + NMe₂* wasn't searched here."], "whole_molecule": {"held_by": "no bond or hydrogen bond, going by distances", "shortest_distances_Å": {"its Hf to an inhibitor's H": 3.48}, "height_of_its_Hf_above_the_undisturbed_layer's_highest_heavy_atom_Å": 2.2, "bader_charge_of_the_bound_molecule_e": 0.01, "binding_energy_eV": {"r²SCAN+rVV10": -0.69, "rev-vdW-DF2": -0.58, "optB88-vdW": -0.91, "HSE06-D3(BJ)": -0.7, "ωB97M-V": -0.78, "spread": "0.33 eV (48%)"}, "vibrations": "estimated", "desorption": {"log10_rate_constant_per_second": {"r²SCAN+rVV10": [12.2, "at once", "at once"], "rev-vdW-DF2": ["at once", "at once", "at once"], "optB88-vdW": [9.5, 11.4, 12.6], "HSE06-D3(BJ)": [12.1, "at once", "at once"], "ωB97M-V": [11.1, 12.6, "at once"]}}}, "fastest_reaction_by_r²SCAN+rVV10_at_250_C": {"equation": "Hf(NMe₂)₄ → HfC₈H₂₄N₄(H)*, with what it took from the face in brackets", "doubts": ["Some of these results are doubtful; see the notes after them."], "sort": "a reaction in which the face's O–H bond parts", "lengths_at_its_top_Å": {"O–H, parting": 1.23, "N–H, forming": 1.33}, "vibrations": "estimated", "log10_prefactor_per_second_at_250_C": 8.8, "notes_on_the_results": {"doubts": ["By r²SCAN+rVV10 at 250 °C its product mostly falls back, so its rate rests on the assumed further step, and would be higher if that is quicker.", "Its saddle wasn't followed down to the reactants and the products.", "Other bonds changed too, or an inhibitor was pushed up, and the energies include that."]}}, "other_reactions": [{"equation": "O–H* + Hf(NMe₂)₄ → O–Hf(NMe₂)₃* + HNMe₂", "doubts": ["Some of these results are doubtful; see the notes after them."], "r²SCAN+rVV10": {"reaction_energy_with_the_by_product_in_the_gas_eV": 0.44}, "notes_on_the_results": {"doubts": ["Its saddle wasn't followed down to the reactants and the products.", "Other bonds changed too, or an inhibitor was pushed up, and the energies include that."]}}]}}, "precursor_on_a_layer_with_one_molecule_missing": {"Pt(111)": {"note": "These take the layer as given, though r²SCAN+rVV10 doesn't show it to stay at 250 or 350 °C.", "cell": "1.67 nm², with 150 atoms in the slab and its layer, 2×2 k-points and a cutoff of 570 eV", "not_searched": ["No further reaction was searched, since in the learned potential the precursor reacts freely with the face itself."], "whole_molecule": {"held_by": "bonding of its Hf to the face's Pt and bonding of its N to the face's Pt", "shortest_distances_Å": {"its N to the face's Pt": 2.09, "its Hf to the face's Pt": 2.77}, "height_of_its_Hf_above_the_undisturbed_layer's_highest_heavy_atom_Å": -2.9, "bader_charge_of_the_bound_molecule_e": 0.6, "binding_energy_eV": {"r²SCAN+rVV10": -3.52, "rev-vdW-DF2": -2.73, "optB88-vdW": -3.09, "spread": "0.79 eV (22%)"}, "vibrations": "estimated", "desorption": {"log10_prefactor_per_second_at_250_C": 24.8, "log10_rate_constant_per_second": {"r²SCAN+rVV10": [-16.3, -8.4, -3.1], "rev-vdW-DF2": [-6.9, -0.9, 3.2], "optB88-vdW": [-11.2, -4.3, 0.3], "spread": [9.4, 7.5, 6.3]}}}, "fastest_reaction_by_r²SCAN+rVV10_at_250_C": {"equation": "Hf(NMe₂)₄ → C₈H₂₃HfN₄* + H*, by C–H scission", "doubts": ["Some of these results are doubtful; see the notes after them."], "sort": "scission of one of its C–H bonds", "lengths_at_its_top_Å": {"C–H, parting": 1.46}, "reaction_energy_eV": {"r²SCAN+rVV10": -3.51, "rev-vdW-DF2": -2.71, "optB88-vdW": -2.99, "spread": "0.80 eV (23%)"}, "vibrations": "estimated", "log10_prefactor_per_second_at_250_C": 13.3, "notes_on_the_results": {"doubts": ["By r²SCAN+rVV10 at 250 °C its H could return within a second, so its rate holds only if that H is carried off."]}}}}, "comparison": {"about": "These are calculated steps on ideal slabs, and no forecast of whether or where a film grows, even where the methods agree. A rule that we built on such steps called 22 of 50 published cases of selective deposition rightly (44%), where always saying “no selectivity” gets 25. What follows comes from the same states as the rates above. The precursor's uptake is how often an empty site gains it for at least a second. Where the bound molecule stays that long, every collision is assumed to count, less any that a calculated saddle before that state turns back. Otherwise it's the collisions times the chance of its likeliest reaction that leaves its central atom there. It has a range where a product can fall back or carry that atom off, or where the whole molecule, if it ignored its neighbours, would fill most sites but leaves within a second, as the further step that uses that state up takes a second or no time. Where r²SCAN+rVV10 has a by-product leave within that second, its calculated exit is the further step, and gives no range. By our own criterion the inhibitor stays where a lone molecule takes the layer's form within 100 s at 100 Pa, and then can't return to the gas within a second. A form that loses an H to a metal, or an acidic one to a bare metallic nitride's N or a metal's adsorbed O (whose hop to the metal is assumed), stays instead unless it's over 0.2 eV uphill in free energy, with that H adsorbed or gone as H₂ at 0.1 Pa, and always where we lack the H's energy. The layer is then taken to be complete, unless heat removes one of its molecules, or takes one over the top of a scission on a metal (other than a β hydrogen's), within a second, which may only thin it, and the precursor then has no rate. Nor has it where a form that wouldn't last crosses such a top, or loses one of two fragments other than H, sooner than it returns to the gas. Otherwise, where no form stays the surface is taken to be clean, though a few molecules may still break there, and where only another form does, whose layer wasn't calculated, the precursor has no rate. A layer is full by our own cut-off on what a further molecule gains, and a missing molecule's site is as it was before the inhibitor came. Further bonds, cross-links and reactions of a molecule's leftover ligands are left out, and only a few sorts of loss were searched. A form that has given off a by-product is assumed not to return, though on a hydroxylated oxide it might, by taking a neighbouring OH's proton.", "the_inhibitor's_fate": {"Pt(111)": {"r²SCAN+rVV10": ["stays", "thins or decomposes", "thins or decomposes"], "rev-vdW-DF2": ["thins or decomposes", "has no known fate (its layer's energies and a lone molecule's disagree)", "doesn't stay"], "optB88-vdW": ["stays", "thins or decomposes", "has no known fate (its layer's energies and a lone molecule's disagree)"]}, "HfO₂": {"r²SCAN+rVV10": ["stays", "thins or decomposes", "thins or decomposes"], "rev-vdW-DF2": ["thins or decomposes", "thins or decomposes", "thins or decomposes"], "optB88-vdW": ["stays", "thins or decomposes", "thins or decomposes"], "HSE06-D3(BJ)": ["stays", "thins or decomposes", "thins or decomposes"], "ωB97M-V": ["stays", "stays", "thins or decomposes"]}}, "log10_of_the_precursor's_uptake_on_Pt(111)_over_that_on_HfO₂": {"without the inhibitor": {"r²SCAN+rVV10": [0.0, 0.0, 0.0], "rev-vdW-DF2": [0.0, 0.0, 0.2], "optB88-vdW": [0.0, 0.0, 0.0], "spread": [0.0, 0.0, 0.2]}}, "at_250_C": {"the inhibitor": "By r²SCAN+rVV10, on Pt(111) the inhibitor thins or decomposes, and on HfO₂ it thins or decomposes. On Pt(111) the layer's form lasts only if the H that it loses is carried off. On Pt(111) heat removes a better-held molecule of the layer in about 10^-3 s (C₆H₁₅O₃Si* → C₆H₁₄O₃Si + H*, +2.0 eV), which may only thin it, as it's crowded. What that leaves can differ from the calculated gap. On HfO₂ heat removes a better-held molecule of the layer in very roughly 10^-1 s (C₅H₁₃O₃Si* + H* → C₅H₁₄O₃Si, +2.2 eV), which may only thin it, as it's crowded. What that leaves can differ from the calculated gap. On HfO₂ H₂O removes a better-held molecule of the layer in about 10^0 s (C₅H₁₃O₃Si* + H₂O → C₅H₁₄O₃Si + OH*, +0.9 eV), which may only thin it, as it's crowded. What that leaves can differ from the calculated gap. By rev-vdW-DF2, on Pt(111) it has no known fate (its layer's energies and a lone molecule's disagree). By ωB97M-V, on HfO₂ it stays.", "without the inhibitor": "By r²SCAN+rVV10, on Pt(111) the precursor binds by 4.3 eV and stays, and is assumed to be taken up at every collision, which is an upper limit, as any barrier on its way in is left out. On HfO₂ the precursor is taken up by reacting (O–H* + Hf(NMe₂)₄ → O–Hf(NMe₂)₃* + HNMe₂), at about 10^4 s⁻¹. Its calculated uptake is within tenfold on the two by all 3 methods. It's over 1 s⁻¹ on both by all 3 methods."}}}